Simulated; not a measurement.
{"what": "the Al 2p and O 1s XPS lines at a defect", "defect": "a vacancy of O", "place": "3.6 Å into the amorphous Al₂O₃ from interface 1, the Ga face, (0001), of Al₀.₂₅Ga₀.₇₅N under Al₂O₃", "stack": "Al₂O₃ on Al₀.₂₅Ga₀.₇₅N(0001)", "series": ["XPS lines: the O vacancy in a stack of Al₂O₃ on Al₀.₂₅Ga₀.₇₅N(0001), by its depth at interface 1, the Ga face, (0001), of Al₀.₂₅Ga₀.₇₅N under Al₂O₃"], "model": "The clean cell has 285 atoms and is 11.5 × 11.5 Å in the plane. It repeats 13 Å of Al₀.₂₅Ga₀.₇₅N and 11 Å of amorphous Al₂O₃, with no vacuum. The cell is a periodic stack of 13 Å of Al₀.₂₅Ga₀.₇₅N(0001), at GaN's r²SCAN lattice in the plane, and 11 Å of amorphous Al₂O₃, of about 3.2 g/cm³. The alloy's Al atoms lie at random, while its band edges are those of an ordered crystal. The channel's two faces have 12 N–Al, 10 Ga–O, 4 Al–O, 3 N–H and 1 Ga–H bonds. The film has just enough oxygen to close every shell. The learned potentials NEP89 and PET-MAD melted the film and cooled it over about 110 ps, with restraints that kept the faces' chosen bonds, the layers and a small dipole, and hindered its crystallising. It was chosen from several such quenches for a clean gap and a weak field in the channel, in r²SCAN, as Al₂O₃ on GaN(0001), whose elements were then changed. r²SCAN made and undid 24 defects in it, to let it settle, and relaxed its atoms and its period. A real interface has many local structures, and this is only one model. The disorder of so small a cell leaves a built-in field of about 0.6 V/nm in the film, in HSE06, which shifts its levels with depth. The Al₂O₃ has partly ordered, following the crystal, with its O in five planes, so it is no true glass, though its band edges are taken as the glass's.", "method": "XPS binding energies by ΔSCF in VASP 6.6.1, with plane waves to 420 eV and PAW potentials, in the screened hybrid HSE06, the meta-GGA r²SCAN and the GGA PBEsol, each self-consistent. A binding energy is the total energy with one core electron taken from one atom, less the ground state's, with the atoms held. The valence electrons relax about the hole. The hole is spherical and has no spin, and the other core electrons are frozen, so there are no multiplets, spin–orbit splittings, satellites or widths. The structures were relaxed beforehand in our DFT code's HSE06. The runs have the one k-point (¼, ¼, ¼). The electron leaves the cell, and the hole's periodic images are removed by this study's own solution of Komsa and Pasquarello's model, with the layers' calculated optical permittivities. That leaves a lone hole at its nearest interface, with the thick layer on each side going on for ever, and with any layer of under 8.5 Å between them as it is. No layer has free carriers. The defect has the lowest form that a search found near its site, from starts that were built by rule or proposed by learned potentials. It's named as it was built, and its bonds show what it became. Only a few of the added and near atoms have a hole. Most near ones were picked for a bond to an added atom or for the largest change of their potential in our DFT code, so they aren't typical. Each charge has the spin that a search for lower electronic states found in our DFT code, and keeps it with the hole. Of the charges that stayed at the defect, those given are up to three that HSE06 has lowest as the Fermi level crosses the gap of Al₀.₂₅Ga₀.₇₅N, with the one at its top, and the neutral one of a bare O vacancy. None under −4 was tried, and those over +4 only for some impurities and added protons. The defect's own images are removed by that model too, with static permittivities, and its cell is lined up with the clean stack at the far atoms. The PAW files are Al_GW, Ga_d, H, N and O. VASP's warning from BRMIX comes once, as a charged cell's run starts from neutral atoms' densities, and is harmless there. Where mixing didn't settle, a run went on by direct minimisation, and any error from FEXCP is that first try's.", "known_errors": "Against measurements, this study's HSE06 values (r²SCAN's at metals) were off on average by 0.32 eV (28.4%) in 55 shifts of atoms at interfaces or defects (with the right sign in 50 of the 51 of 0.3 eV or more), 0.33 eV (12.1%) in 16 shifts between layers (with the right sign in 16 of the 16 of 0.3 eV or more) and 0.42 eV (42% of a typical shift of 1 eV) in 38 lines counted from another element's or from a metal's Fermi level. Our marks are 25% with nine right signs in ten for each of the first two groups, and 0.5 eV for the third. By those, the first misses. Without GeO₂'s values, whose miss led us to change Ge's PAW file, the first group was 0.29 eV (26.6%) off, and the first misses. 49 more measured values have no calculated one. A measured peak's assignment to a bonding is itself often inferred, and some were measured on another shell, as Ga's and Ge's 3d. Of the shifts in the first two groups, O's 12 were 0.50 eV (32.1%) off. As a test of the frozen core, HSE06's shifts between gas molecules were set against all-electron ΔSCF in PySCF: Al 2p was, on average over 2 shifts, 0.15 eV (12%) off; O 1s was, on average over 15 shifts, 0.02 eV (1%) off. In r²SCAN, a cell of twice the area moved six shifts in three clean stacks by up to 0.04 eV (4% of a shift of 1 eV), and a 4 × 4 mesh of k-points by up to 0.01. A shift between two layers includes this model's interface dipole. Its error can only be judged from the band offsets, which have the functional's own error too. In our DFT code's HSE06 its barrier for holes from Al₀.₂₅Ga₀.₇₅N into amorphous Al₂O₃, at its (0001) face, is 0.77 eV (77%) under the median of 2 laboratories' measurements. Over this study's defects the size checks average 0.02, 0.03 and 0.07 eV at charges 0, ±1 and ±2 (about 9, 3 and 6% of the initial-state changes), though far-reaching forms have none. At ±3 and ±4, where few have one, the correction for the defect's images averages 0.4 eV (25%). No higher charge has one, so those are the least sure. ", "notes": ["With the defect in charge +2, 6 bonds beyond the defect's own atoms have formed or broken, so the changes include a rearrangement of the stack."], "conventions": "A shift is positive where the binding energy is higher, and counts from a layer's mean line in the clean stack: Al 2p from that of the Al₀.₂₅Ga₀.₇₅N and O 1s from that of the amorphous Al₂O₃. A mean line is that of the layer's regular inner atoms, with their mean initial state and the mean screening of up to three of them. A shift's initial-state part is that of the core's Kohn–Sham level in the ground state, and its final-state part is the rest, which comes from how the hole is screened. Each binding energy is calculated as a difference from the same line in a gas, and put on an absolute scale by the measured Al 2p at 79.33 eV in Al(C₅H₇O₂)₃ (as given in Schaaf, Lawrence Berkeley Laboratory preprint LBL-4176, 1975, on an old scale that is probably about 0.2 eV low) and O 1s at 539.9 eV in H₂O (as given in Huang, J. Chem. Theory Comput., 20, 7990, 2024). A shift uses no measured value. The valence edge of Al₀.₂₅Ga₀.₇₅N is its bulk's, at the layer's middle in the clean stack, in each functional's own bands, and a crystal's includes spin–orbit coupling. Its distance from this cell's last filled level is our DFT code's, with r²SCAN's for PBEsol. A measurement from the Fermi level is higher by that level's height over the edge. An IAO charge is an atom's charge in our DFT code's intrinsic atomic orbitals, in HSE06, without the hole. Atoms keep their numbers in the clean stack. A depth counts from the plane that divides two layers, which an interface's own atoms can lie on either side of. Interface 1 is the Ga face, (0001), of Al₀.₂₅Ga₀.₇₅N under Al₂O₃. Interface 2 is the N face, (000-1), of Al₀.₂₅Ga₀.₇₅N under Al₂O₃. Added atoms follow the last. A change is an atom's binding energy with the defect, less its own in the clean stack. Places in Å count from the defect's centre, with z across the layers. A size check is what a cell of twice the area, relaxed again, would add to a line's initial-state part, going by the potential at that atom in our DFT code's HSE06. The values don't include it.", "mean_lines_of_the_clean_stack": [{"line": "Al 2p", "layer": "Al₀.₂₅Ga₀.₇₅N", "inner_atoms": 11, "of_which_a_hole_counts_in_the_mean": 1, "shift_eV": "the zero", "Al 2p binding energy from the valence edge of Al₀.₂₅Ga₀.₇₅N, eV": {"HSE06": 71.44, "r²SCAN": 71.99, "PBEsol": 72.3}, "standard_deviation_of_their_initial_state_shifts_in_PBEsol_eV": 0.08, "slope_of_the_layer's_initial_state_shifts_along_z_in_PBEsol_eV_per_nm": -0.04, "part of the line that is screening by the other layers, in the continuum model, eV": 0.04}, {"line": "Al 2p", "layer": "amorphous Al₂O₃", "inner_atoms": 27, "of_which_a_hole_counts_in_the_mean": 3, "shift_eV": {"HSE06": 1.28, "r²SCAN": 1.3, "PBEsol": 1.19}, "Al 2p binding energy from the valence edge of Al₀.₂₅Ga₀.₇₅N, eV": {"HSE06": 72.72, "r²SCAN": 73.29, "PBEsol": 73.49}, "standard_deviation_of_their_initial_state_shifts_in_PBEsol_eV": 0.39, "slope_of_the_layer's_initial_state_shifts_along_z_in_PBEsol_eV_per_nm": 0.51, "part of the line that is screening by the other layers, in the continuum model, eV": -0.08}, {"line": "O 1s", "layer": "amorphous Al₂O₃", "inner_atoms": 40, "of_which_a_hole_counts_in_the_mean": 3, "shift_eV": "the zero", "O 1s binding energy from the valence edge of Al₀.₂₅Ga₀.₇₅N, eV": {"HSE06": 528.96, "r²SCAN": 529.58, "PBEsol": 529.88}, "standard_deviation_of_their_initial_state_shifts_in_PBEsol_eV": 0.44, "slope_of_the_layer's_initial_state_shifts_along_z_in_PBEsol_eV_per_nm": 0.51, "part of the line that is screening by the other layers, in the continuum model, eV": -0.09}], "the_same_atoms_in_the_clean_stack": [{"atom": "Al255", "place": "4.1 Å into the amorphous Al₂O₃ from interface 1", "bonds_angstrom": {"O246": 1.78, "O177": 1.839, "O175": 1.851, "O232": 1.879, "O185": 1.998}, "iao_charge": 1.32, "Al 2p shift, eV": {"HSE06": 1.31, "r²SCAN": 1.33, "PBEsol": 1.21}, "parts_of_PBEsol's_shift_eV": {"initial_state": 0.53, "final_state": 0.68}}, {"atom": "O284", "place": "5.1 Å into the amorphous Al₂O₃ from interface 1", "bonds_angstrom": {"Al247": 1.709, "Al271": 1.849, "Al231": 1.865}, "bond_angles_degrees": [94, 95, 121], "iao_charge": -0.93, "O 1s shift, eV": {"HSE06": -0.43, "r²SCAN": -0.45, "PBEsol": -0.41}, "parts_of_PBEsol's_shift_eV": {"initial_state": -0.65, "final_state": 0.24}}, {"atom": "O185", "place": "5.0 Å into the amorphous Al₂O₃ from interface 1", "bonds_angstrom": {"Al204": 1.781, "Al262": 1.801, "Al255": 1.998}, "bond_angles_degrees": [93, 105, 119], "iao_charge": -0.91, "O 1s shift, eV": {"HSE06": -0.31, "r²SCAN": -0.32, "PBEsol": -0.32}, "parts_of_PBEsol's_shift_eV": {"initial_state": -0.33, "final_state": 0.01}}, {"atom": "O261", "place": "3.1 Å into the amorphous Al₂O₃ from interface 1", "bonds_angstrom": {"Al199": 1.729, "Al189": 1.795, "Al253": 1.906}, "bond_angles_degrees": [97, 113, 123], "iao_charge": -0.91, "O 1s shift, eV": {"HSE06": -0.59, "r²SCAN": -0.59, "PBEsol": -0.56}, "parts_of_PBEsol's_shift_eV": {"initial_state": -0.69, "final_state": 0.13}}], "with_the_defect": [{"charge": "+2", "net_spin_moment_mu_B": 0, "Fermi levels at which our DFT code's HSE06 has it lowest of the charges that stayed at the defect, in eV over the valence edge of Al₀.₂₅Ga₀.₇₅N where that layer comes nearest, in a gap of 3.71 eV": [0.0, 3.05], "place": "3.6 Å into the amorphous Al₂O₃ from interface 1", "new_bonds_angstrom": {"Al173–O243": 2.07, "Al231–O263": 1.82, "Al253–O284": 1.83}, "broken_bonds_angstrom": {"O171–Al231": 3.11, "Al173–O263": 3.06, "Al231–O284": 3.71, "O267–Al275": 2.73}, "atoms_with_a_hole": [{"atom": "Al255", "which": "2.2 Å from the defect's centre", "place": "4.1 Å into the amorphous Al₂O₃ from interface 1", "bonds_angstrom": {"O175": 1.754, "O177": 1.762, "O232": 1.826, "O185": 1.841}, "iao_charge": 1.38, "Al 2p shift, eV": {"HSE06": 2.67, "r²SCAN": 2.62, "PBEsol": 2.44}, "parts_of_PBEsol's_shift_eV": {"initial_state": 1.77, "final_state": 0.67}, "change_eV": {"HSE06": 1.36, "r²SCAN": 1.29, "PBEsol": 1.23}, "parts_of_PBEsol's_change_eV": {"initial_state": 1.24, "final_state": -0.01}}, {"atom": "O284", "which": "4.4 Å from the defect's centre", "place": "5.0 Å into the amorphous Al₂O₃ from interface 1", "bonds_angstrom": {"Al247": 1.712, "Al271": 1.807, "Al253": 1.834}, "bond_angles_degrees": [96, 99, 143], "iao_charge": -0.92, "O 1s shift, eV": {"HSE06": 0.2, "r²SCAN": 0.18, "PBEsol": 0.17}, "parts_of_PBEsol's_shift_eV": {"initial_state": -0.11, "final_state": 0.28}, "change_eV": {"HSE06": 0.63, "r²SCAN": 0.62, "PBEsol": 0.58}, "parts_of_PBEsol's_change_eV": {"initial_state": 0.54, "final_state": 0.04}}, {"atom": "O185", "which": "2.7 Å from the defect's centre", "place": "5.0 Å into the amorphous Al₂O₃ from interface 1", "bonds_angstrom": {"Al262": 1.838, "Al255": 1.841, "Al204": 1.859}, "bond_angles_degrees": [90, 102, 129], "iao_charge": -0.88, "O 1s shift, eV": {"HSE06": 1.04, "r²SCAN": 0.99, "PBEsol": 0.92}, "parts_of_PBEsol's_shift_eV": {"initial_state": 0.95, "final_state": -0.03}, "change_eV": {"HSE06": 1.35, "r²SCAN": 1.32, "PBEsol": 1.24}, "parts_of_PBEsol's_change_eV": {"initial_state": 1.28, "final_state": -0.04}}, {"atom": "O261", "which": "2.1 Å from the defect's centre", "place": "3.1 Å into the amorphous Al₂O₃ from interface 1", "bonds_angstrom": {"Al189": 1.758, "Al199": 1.776, "Al253": 2.04}, "bond_angles_degrees": [107, 115, 136], "iao_charge": -0.89, "O 1s shift, eV": {"HSE06": 0.45, "r²SCAN": 0.44, "PBEsol": 0.38}, "parts_of_PBEsol's_shift_eV": {"initial_state": 0.47, "final_state": -0.09}, "change_eV": {"HSE06": 1.04, "r²SCAN": 1.03, "PBEsol": 0.94}, "parts_of_PBEsol's_change_eV": {"initial_state": 1.17, "final_state": -0.23}}], "near_atoms_angstrom": {"Al189": [1.92, -0.24, -0.88], "O261": [1.14, -1.76, -0.48], "Al255": [-1.25, 1.68, 0.55], "O267": [1.67, 1.5, -0.49], "O177": [-2.24, 0.73, -0.56], "O233": [2.14, -0.26, 1.29], "Al253": [-0.17, -2.42, 0.94], "O185": [0.27, 2.23, 1.43], "O191": [-1.55, -1.46, 1.71], "Al211": [0.67, 1.75, -2.02], "Al262": [1.96, 1.51, 1.4], "O232": [-0.64, 2.74, -0.81], "O164": [1.54, 0.21, -2.59], "O180": [-0.99, -2.98, -0.58], "O161": [-0.88, 1.42, -2.81], "O268": [1.07, -2.28, 2.25], "Al203": [1.57, -0.69, 3.03], "O284": [-0.71, -4.1, 1.45]}, "PBEsol's initial-state changes of the near atoms' lines, with no hole, eV": {"Al189 2p": 0.53, "O261 1s": 1.17, "Al255 2p": 1.24, "O267 1s": 0.73, "O177 1s": 1.23, "O233 1s": 0.59, "Al253 2p": 0.74, "O185 1s": 1.28, "O191 1s": 1.0, "Al211 2p": 0.53, "Al262 2p": 0.8, "O232 1s": 0.65, "O164 1s": 0.63, "O180 1s": -0.04, "O161 1s": 0.66, "O268 1s": 0.47, "Al203 2p": 0.22}}, {"charge": "0", "net_spin_moment_mu_B": 0, "Fermi levels at which our DFT code's HSE06 has it lowest of the charges that stayed at the defect, in eV over the valence edge of Al₀.₂₅Ga₀.₇₅N where that layer comes nearest, in a gap of 3.71 eV": [3.06, 3.71], "place": "3.6 Å into the amorphous Al₂O₃ from interface 1", "atoms_with_a_hole": [{"atom": "Al255", "which": "1.6 Å from the defect's centre", "place": "4.1 Å into the amorphous Al₂O₃ from interface 1", "bonds_angstrom": {"O177": 1.865, "O175": 1.9, "O232": 1.965, "O185": 2.075}, "iao_charge": 0.87, "Al 2p shift, eV": {"HSE06": 0.4, "r²SCAN": 0.37, "PBEsol": 0.43}, "parts_of_PBEsol's_shift_eV": {"initial_state": 0.43, "final_state": 0.0}, "change_eV": {"HSE06": -0.92, "r²SCAN": -0.96, "PBEsol": -0.78}, "parts_of_PBEsol's_change_eV": {"initial_state": -0.09, "final_state": -0.69}, "size_check_eV": -0.01}, {"atom": "O284", "which": "5.0 Å from the defect's centre", "place": "5.1 Å into the amorphous Al₂O₃ from interface 1", "bonds_angstrom": {"Al247": 1.709, "Al271": 1.841, "Al231": 1.863}, "bond_angles_degrees": [94, 95, 121], "iao_charge": -0.93, "O 1s shift, eV": {"HSE06": -0.45, "r²SCAN": -0.47, "PBEsol": -0.43}, "parts_of_PBEsol's_shift_eV": {"initial_state": -0.67, "final_state": 0.24}, "change_eV": {"HSE06": -0.03, "r²SCAN": -0.02, "PBEsol": -0.02}, "parts_of_PBEsol's_change_eV": {"initial_state": -0.02, "final_state": 0.0}, "size_check_eV": 0.01}, {"atom": "O185", "which": "2.8 Å from the defect's centre", "place": "5.1 Å into the amorphous Al₂O₃ from interface 1", "bonds_angstrom": {"Al204": 1.764, "Al262": 1.784, "Al255": 2.075}, "bond_angles_degrees": [95, 108, 112], "iao_charge": -0.91, "O 1s shift, eV": {"HSE06": -0.72, "r²SCAN": -0.71, "PBEsol": -0.67}, "parts_of_PBEsol's_shift_eV": {"initial_state": -0.48, "final_state": -0.19}, "change_eV": {"HSE06": -0.4, "r²SCAN": -0.39, "PBEsol": -0.36}, "parts_of_PBEsol's_change_eV": {"initial_state": -0.15, "final_state": -0.21}, "size_check_eV": -0.02}, {"atom": "O261", "which": "2.2 Å from the defect's centre", "place": "3.0 Å into the amorphous Al₂O₃ from interface 1", "bonds_angstrom": {"Al199": 1.735, "Al189": 1.757, "Al253": 1.898}, "bond_angles_degrees": [108, 116, 126], "iao_charge": -0.91, "O 1s shift, eV": {"HSE06": -0.49, "r²SCAN": -0.5, "PBEsol": -0.45}, "parts_of_PBEsol's_shift_eV": {"initial_state": -0.4, "final_state": -0.05}, "change_eV": {"HSE06": 0.1, "r²SCAN": 0.1, "PBEsol": 0.1}, "parts_of_PBEsol's_change_eV": {"initial_state": 0.3, "final_state": -0.2}, "size_check_eV": -0.01}], "near_atoms_angstrom": {"Al255": [-0.94, 1.24, 0.52], "Al253": [-0.09, -1.59, 0.68], "Al189": [1.96, -0.08, -0.81], "O261": [1.34, -1.71, -0.56], "O233": [2.24, -0.15, 1.21], "O177": [-2.35, 0.87, -0.64], "Al211": [0.66, 1.82, -1.99], "O267": [2.09, 1.75, -0.55], "O232": [-0.52, 2.67, -0.77], "O185": [0.51, 2.38, 1.47], "O191": [-1.65, -1.52, 1.75], "O164": [1.53, 0.3, -2.55], "Al262": [2.13, 1.63, 1.38], "O180": [-0.86, -2.89, -0.44], "O268": [0.97, -2.12, 2.1], "O161": [-0.89, 1.49, -2.82], "Al203": [1.53, -0.6, 3.0], "O284": [-1.4, -4.52, 1.5]}, "PBEsol's initial-state changes of the near atoms' lines, with no hole, eV": {"Al255 2p": -0.09, "Al253 2p": 0.18, "Al189 2p": 0.09, "O261 1s": 0.3, "O233 1s": 0.09, "O177 1s": 0.04, "Al211 2p": -0.03, "O267 1s": 0.2, "O232 1s": -0.05, "O185 1s": -0.15, "O191 1s": -0.18, "O164 1s": 0.12, "Al262 2p": -0.06, "O180 1s": -0.03, "O268 1s": 0.02, "O161 1s": 0.01, "Al203 2p": 0.04}}], "agreement_of_the_functionals_on_the_changes": {"margin": 0.1, "all methods": {"on_each_atom's_sign": {"agree": 6, "disagree": 0, "too_close_to_tell": 2}, "on_each_pair's_order": {"agree": 27, "disagree": 0, "too_close_to_tell": 1}}, "r²SCAN against HSE06": {"on_each_atom's_sign": {"agree": 6, "disagree": 0, "too_close_to_tell": 2}, "on_each_pair's_order": {"agree": 27, "disagree": 0, "too_close_to_tell": 1}, "mean_difference": -0.0175, "mean_absolute_difference_as_percent_of_the_mean_size": 3.1, "mean_absolute_difference_in_changes_between_atoms_as_percent_of_their_mean_size": 3.2}, "PBEsol against HSE06": {"on_each_atom's_sign": {"agree": 6, "disagree": 0, "too_close_to_tell": 2}, "on_each_pair's_order": {"agree": 27, "disagree": 0, "too_close_to_tell": 1}, "mean_difference": -0.025, "mean_absolute_difference_as_percent_of_the_mean_size": 9.9, "mean_absolute_difference_in_changes_between_atoms_as_percent_of_their_mean_size": 10.6}}, "median minutes for one hole on 32 CPUs, with each functional starting from the last one's orbitals": {"PBEsol": 4.6, "r²SCAN": 4.7, "HSE06": 38.2}, "run_times": ["single points of the ground state in VASP, in PBEsol, then r²SCAN, then HSE06, 3 runs (284 to 285 atoms): 2,915 to 5,681 s each on 32 vCPUs (AMD EPYC, Intel Xeon).", "single points with a core hole in VASP, in PBEsol, then r²SCAN, then HSE06, 19 runs (284 to 285 atoms): 2,008 to 20,908 s each on 32 vCPUs (AMD EPYC, Intel Xeon)."]}